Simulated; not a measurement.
{"step": "CHCCHC* → CHCCC* + H*", "face": "θ-CuAl₂(001)", "about": "Part of a network of reactions for the thermal atomic layer deposition of CuAl2 on itself. The slab was cut from the crystal at rev-vdW-DF2's lattice (a = 6.044, c = 4.870 Å), and is 7.1 Å thick, with its lowest 55% of atoms held and Al outermost. In rev-vdW-DF2 it had the lowest surface energy of 29 endings of 9 low-index faces that aren't polar, each in its smallest cell, at chemical potentials midway between those of the film's equilibria with its two neighbouring solids. In rev-vdW-DF2's tests of this slab with Cl, CO and an adatom, a finer k-mesh than the energies' moved an energy of adsorption by up to 0.07 eV (5.8%), a wider cell (where the site was the same) by 0.02 eV (1.8%), and more held layers by 0.10 eV (8.0%), where the percentages are of those energies' mean size. The film is taken to be this form of the crystal, though it may grow in another, or be amorphous.", "method": "Plane-wave PAW DFT in our DFT code. rev-vdW-DF2 made the structures and vibrations, from starts that learned potentials proposed, and r²SCAN+rVV10, optB88-vdW and RPBE are single points on those structures. optB88-vdW is close kin to rev-vdW-DF2, so their agreement shows little, and RPBE has no dispersion, so it binds large fragments too weakly. A star marks what is adsorbed. Each fragment is alone in its cell on a clean face, where a film that grows is crowded and rough. Energies are electronic, with no zero-point energy unless they say so. The slab is Al64Cu24, with its lowest 48 atoms held, in a cell of 1.46 nm² by 22.5 Å, with a dipole correction. Its k-mesh is 3×3 for structures and 3×3 for energies, which are extrapolated from a Gaussian smearing of 0.2 eV. Each energy had a search for lower electronic states. rev-vdW-DF2's also tested for a magnet, and the other methods have spin only where it found one. Wavenumbers are with the slab held still, so by the reduced mass the stretch of a bond to one of its atoms is too low, by up to about half where that atom is much the lighter. Reactants and products are each at their lowest found, and apart, from runs that aren't among those timed here. Atoms count as bonded within 1.22 times the sum of their covalent radii plus 0.1 Å, and hollows of different stacking aren't told apart.", "search": "The learned potential PET-MAD began 18 scans and 40 guesses with the bonds half made, and refined the lowest, which it also tried at 24 other places. Another learned potential climbed from 32 copies of the lowest tops. DFT tried 2 of the lowest paths, and a lower one may exist. Moves between sites and conformers are taken to be faster than the step. One calculator jumped between all these structures, which is the likely cause of any warning on its trajectory's energy.", "known_errors": ["Against 15 barriers of small molecules on Ru, Rh, Ir and NiAl, derived from measurements (three are those of functionals that match molecular beams, one of them RPBE), the mean absolute error was 0.41 eV (46% of the mean size) in rev-vdW-DF2, 0.50 (55%) in r²SCAN+rVV10, 0.35 (39%) in optB88-vdW and 0.16 (18%) in RPBE. On average rev-vdW-DF2 put the 7 from the gas 0.56 eV (77%) too low, the 5 splittings on the surface 0.29 eV (31%) too low and the 3 recombinations 0.28 eV (22%) too high. In rev-vdW-DF2, 29 differences between them of over 0.2 eV (0.87 on average) were 58% off, and 86% had the right sign. So rev-vdW-DF2 missed our pass mark (0.2 eV and 25%, with differences under 50% off and 85% right in sign). RPBE met it. Trends between faces are barely tested. No measured case had a halogen, a precursor or a large ligand, or was on Mo or a silicide.", "A random 162 steps were searched again on PET-MAD alone, about three times as hard and from another seed. In rev-vdW-DF2 its top was over 0.1 eV lower (about 14% of a typical barrier) in 24, and that much higher in 11. Only 10 of the lower ones were converged saddles that lead to the products, and those were at most 0.5 eV lower.", "As a test of the program alone, VASP made r²SCAN+rVV10 single points on the same structures for 1099 steps of smaller fragments without spin. Its barriers differed from our DFT code's by a mean 0.004 eV (0.6% of their mean size), and by at most 0.03."], "outcome": "The top is a saddle that was converged on DFT's forces, with a negative curvature along its mode. DFT relaxations from its two sides gave the structures before and after it. Those could stop at 0.05 eV/Å, so either may be a shelf and no true minimum.", "top_above_the_reactants_eV": {"rev-vdW-DF2": 1.17, "r²SCAN+rVV10": 1.14, "optB88-vdW": 1.18, "RPBE": 1.15, "range": "0.04 eV, 3% of their mean size (0.04 eV without RPBE)"}, "reaction_energy_eV": {"rev-vdW-DF2": 0.23, "r²SCAN+rVV10": 0.08, "optB88-vdW": 0.18, "RPBE": 0.16, "range": "0.15 eV, 92% of their mean size (0.15 eV without RPBE)", "signs": "agree"}, "rates": {"about": "By transition-state theory, at kT/h over the highest in free energy of the top and the two sides, with no tunnelling, diffusion or count of equivalent paths. Where two fragments meet, a constant is per site, and is to be multiplied by both coverages. The adsorbate's atoms vibrate harmonically on a rigid slab, with imaginary modes and those under 50 cm⁻¹ raised to that, which understates the entropy of what is loosely bound.", "°C": [200, 300, 400], "forward": {"rev-vdW-DF2_zero_point_change_to_the_top_eV": -0.17, "rev-vdW-DF2_prefactor_over_the_top_at_300_°C_per_s": "1.4e+13", "log10_rate_constant_per_s": {"rev-vdW-DF2": [2.5, 4.4, 5.8], "r²SCAN+rVV10": [2.7, 4.6, 6.0], "optB88-vdW": [2.3, 4.2, 5.6], "RPBE": [2.6, 4.6, 5.9], "range": [0.4, 0.4, 0.4], "range_without_RPBE": [0.4, 0.4, 0.4]}}, "backward": {"rev-vdW-DF2_zero_point_change_to_the_top_eV": -0.05, "rev-vdW-DF2_prefactor_over_the_top_at_300_°C_per_s": "5.7e+12", "log10_rate_constant_per_s": {"rev-vdW-DF2": [3.3, 4.9, 6.1], "r²SCAN+rVV10": [1.9, 3.8, 5.2], "optB88-vdW": [2.5, 4.3, 5.6], "RPBE": [2.8, 4.5, 5.8], "range": [1.4, 1.1, 0.9], "range_without_RPBE": [1.4, 1.1, 0.9]}}}, "in_rev-vdW-DF2": {"apart": {"CHCCHC*": "C to 3 Al and 1 Cu; C to 1 Al (×2); C to 2 Al", "CHCCC*": "C to 3 Al; C to 1 Al (×2); C to 2 Al", "H*": "H to 1 Al"}, "along_the_path": {"before": {"eV_against_the_top_on_the_structures_mesh": -1.06, "parting_C2–H3_Å": 1.1, "bonded": "C to 3 Al; C to 1 Al (×2); C to 2 Al"}, "top": {"eV_against_the_top_on_the_structures_mesh": 0.0, "parting_C2–H3_Å": 1.47, "bonded": "C to 3 Al; C to 1 Al (×2); H to 1 Al; C to 2 Al"}, "after": {"eV_against_the_top_on_the_structures_mesh": -0.87, "parting_C2–H3_Å": 2.91, "bonded": "C to 3 Al; C to 1 Al (×2); H to 1 Al; C to 2 Al"}}, "at_the_top": {"bonds_to_the_slab_Å": {"C1–Al(s)": [1.97, 2.02, 2.09], "C2–Al(s)": [2.08], "H3–Al(s)": [1.89], "C4–Al(s)": [2.35], "C5–Al(s)": [2.07, 2.12]}, "own_bonds_Å": {"C1–C2": 1.45, "C2–C4": 1.31, "C4–C5": 1.39, "C5–H6": 1.1}, "bader_charge_e": -3.65, "bader_charges_e": {"C1": -1.71, "C2": -0.26, "H3": -0.32, "C4": -0.37, "C5": -1.03, "H6": 0.05}, "work_function_eV": {"clean": 4.06, "with_it": 4.21}, "largest_move_of_a_slab_atom_Å": 0.63, "wavenumbers_cm-1": "1186i 223 233 270 350 425 455 462 545 626 681 797 916 1007 1059 1156 1678 2955", "structure_Å": "C1 0.00 0.00 1.26; C2 1.32 0.26 1.78; H3 1.98 -1.05 1.73; C4 2.18 1.26 1.76; C5 3.24 2.13 1.53; H6 3.66 2.66 2.40; Al(s) -1.27 1.31 0.40; Al(s) -0.69 -1.61 0.35; Al(s) 1.32 0.46 -0.29; Al(s) 2.43 -2.33 0.41; Al(s) 4.62 1.38 0.18; Al(s) 2.54 3.46 0.04"}}, "doubts": ["Some of these results are doubtful; see the notes after them."], "notes_on_the_results": {"doubts": ["CHCCHC* moves distant atoms of the slab by up to 0.55 Å, so its energy may include a change of the face itself."]}, "run_times": ["a search for a fragment's poses with the learned potential PET-MAD (94 atoms): 436 s on 16 vCPUs (AMD EPYC).", "a search for a step's saddles with the learned potential PET-MAD (94 atoms): 392 s on 16 vCPUs (AMD EPYC).", "rev-vdW-DF2 search for a saddle and its ends in our DFT code, with the learned potential PET-MAD choosing the steps (94 atoms): 830 s on 16 vCPUs (AMD EPYC).", "rev-vdW-DF2 relaxation of a slab in our DFT code (88 atoms): 45 s on 16 vCPUs (AMD EPYC).", "rev-vdW-DF2 single point on a slab in our DFT code, with a search for lower electronic states, 3 runs (88 to 94 atoms): 23 to 279 s each on 16 vCPUs (AMD EPYC).", "r²SCAN+rVV10 single point on a slab in our DFT code, with a search for lower electronic states, 2 runs (88 to 94 atoms): 96 to 151 s each on 16 vCPUs (AMD EPYC).", "optB88-vdW single point on a slab in our DFT code, with a search for lower electronic states, 2 runs (88 to 94 atoms): 29 to 47 s each on 16 vCPUs (AMD EPYC).", "RPBE single point on a slab in our DFT code, with a search for lower electronic states, 2 runs (88 to 94 atoms): 28 to 37 s each on 16 vCPUs (AMD EPYC).", "searches for saddles and their ends with a learned potential, and not DFT (94 atoms): 22 s on one shared H100.", "rev-vdW-DF2 force constants of an adsorbate by finite differences in our DFT code (94 atoms): 1,026 s on 16 vCPUs (AMD EPYC)."]}